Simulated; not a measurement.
{"formula": "CrMn2Si6", "space_group": "C222", "property": "orbital make-up of the electronic states", "method": {"name": "r²SCAN, with Löwdin's projections of the states", "program": "our DFT code", "known_error": "In our tests on 61 crystals, our DFT code and VASP agreed within 0.05 eV on a centre and 1 point on a share nine times in ten, but another choice of orbitals often changes a share by 10 to 60% of itself, and typically moves a centre by 0.1 eV, or by 0.3 for an early metal's d and 0.7 for a metal's p."}, "notes": ["Our DFT code projects the states on free atoms' orbitals, made orthogonal by Löwdin's method, and our own script averages over energy, so counts and shares are approximate.", "A shell's centre is the mean energy of the middle 80% of its filled states, over all its element's atoms, and its marks are the means around their 10% and 90% points. Its count includes its share of the bonds, so a formally empty shell has one too.", "Energies are from the valence-band top, and states are counted down to −12 eV, or −17 for Cr 3d and Si 3p. A shell may have gaps between its marks, so its centre is a mean and needn't be a level. Weight in a distant band can pull a mark far out, and the centre too.", "The shares of the highest filled and the lowest empty state are means over any states that are degenerate with them. Those within 0.3 eV can differ, since a flatter band nearby can outweigh that state.", "The rest of the states lies in shells that aren't named, such as most elements' outer s, or in no orbital, as between the atoms. Most metals' empty p shells aren't projected on, so their neighbours' counts and shares take in part of that weight.", "The remaining notes are on the crystal's structure and ground state.", "r²SCAN puts the magnetic metals Cr, Fe and Co too low in energy beside many of their compounds, so one that has been made can seem unstable, most of all where that element is among its competing phases.", "r²SCAN can choose the wrong magnetic order, or give one to a crystal that really has none."], "caution": "The crystal's structure or ground state is in some doubt; see the notes after the results.", "values": {"filled_shells": {"Cr 3d": {"electrons_per_atom": 5.6, "centre_eV": -2.59, "lower_mark_eV": -6.5, "upper_mark_eV": -0.8}, "Mn 3d": {"electrons_per_atom": 6.1, "centre_eV": -2.66, "lower_mark_eV": -5.5, "upper_mark_eV": -0.9}, "Si 3p": {"electrons_per_atom": 2.8, "centre_eV": -5.91, "lower_mark_eV": -11.5, "upper_mark_eV": -2.3}}, "shares_within_0.3_eV_of_the_valence_band_top_percent": {"Mn 3d": 46, "Cr 3d": 24, "Si 3p": 18, "the rest": 12}, "shares_within_0.3_eV_of_the_conduction_band_bottom_percent": {"Mn 3d": 43, "Cr 3d": 32, "Si 3p": 16, "the rest": 9}, "shares_of_the_highest_filled_state_percent": {"Mn 3d": 52, "Si 3p": 17, "Cr 3d": 16, "the rest": 15}, "shares_of_the_lowest_empty_state_percent": {"Mn 3d": 39, "Cr 3d": 39, "Si 3p": 13, "the rest": 9}}, "structure": {"cell": {"a": 4.373, "b": 7.481, "c": 6.381}, "sites": [["Cr", "2a", 0, 0, 0], ["Mn", "4k", 0.25, 0.25, 0.6753], ["Si", "4g", 0, 0.3338, 0], ["Si", "8l", 0.25, 0.0843, 0.3346]], "relaxed_in": "r²SCAN", "starting_structure": "a calculated one from the Alexandria database"}, "ground_state": {"method": "r²SCAN", "program": "our DFT code", "energy_above_hull_meV_per_atom": 82, "magnetic_order": "antiferromagnetic"}, "notes_on_the_results": {"notes": ["The remaining notes are on the crystal's structure and ground state.", "Calculated moments can open a gap as narrow as this crystal's in one that is really a metal, as r²SCAN's do in TaSe₂, though a real gap may also be wider."]}, "run_times": {"this_property": ["Our DFT code, r²SCAN single point with density of states (18 atoms, 7×7×7 k-mesh, 14×14×14 k-mesh for the density of states, spin-polarised): 3.6 min on 16 vCPUs (Intel Xeon)."]}}